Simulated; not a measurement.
{"material": "amorphous In₁₁Se₈₉", "family": "selector and phase-change alloys", "design": {"base": "Se", "second": "In", "second_percent": 11, "third": null, "third_percent": 0, "fourth": null, "fourth_percent": 0}, "nominal_atomic_percent": {"In": 11.0, "Se": 89.0}, "method": "One cell of this glass. A learned potential (a NEP) made a melt of about 100 atoms at 1400 K. The DFT code then cooled it on r²SCAN+rVV10's own forces, from 1200 to 300 K at 14 K/ps under 0.3 GPa, at Γ, with large-core PAW datasets, a cutoff of 300 eV, a smearing of 0.15 eV, steps of 10 fs and a loose convergence of the electrons. It then relaxed the atoms and the volume at 0 K, with its usual datasets. One cell's values scatter about the glass's. The load was chosen to bring six trial glasses near their measured densities when a learned potential cooled them. So fast a quench leaves more disorder than a real glass has, and the composition may really crystallise or unmix. The DFT code calculated the cells in r²SCAN+rVV10 at Γ, without spin. A cell counts as relaxed if no force is over 0.15 eV/Å. A learned potential proposes how the ions follow a strain or a field, and directions in which it slides are pinned. That can leave one cell's modulus a fifth too high. The moduli are Voigt's averages, an upper bound. Neighbours are counted within 0.4 Å of the sum of their covalent radii but not across four-membered rings, and their means are over the atoms. The mean bond length averages each kind of bond's median. The formation energy is from the elements' crystals, in the same build and at the same cutoff but on their own k-meshes, with no correction. The electrons' responses are plain r²SCAN's. ε∞ and the Born charges are by perturbation theory, on a shifted 2×2×2 mesh. The spectrum is the DFT code's, of independent electrons on a 2×2×2 mesh, with the empty bands raised by HSE06's shift. Tauc's line is fitted where α is 100,000 to 400,000 per cm. The index is at 1550 nm, from that spectrum alone. The index leaves out the defects' absorption, below the Tauc gap or under 0.25 eV in r²SCAN. From that cut up to the foot of the range of Tauc's fit, or to 0.2 eV above the cut if that is higher, ε₂ is capped by a curve of Tauc's form, (1 − cut/E)², which is scaled to meet the spectrum there, so that ε₂ falls to zero with no step. That shape is a choice. The cut, and the share of ε₂ that the cap keeps, are the whole glass's. A nearly gapless cell's index can be a fifth from the others'. In plain r²SCAN this cell's gap is 1.05 eV at Γ, but 0.98 eV on the spectrum's mesh, so a gap at Γ overstates its band gap.", "check_against_measurements": "None of these values has been checked against measurements.", "atoms_in_the_cell": {"In": 10, "Se": 88}, "density_g_per_cm3": 4.54, "youngs_modulus_gpa": null, "mean_coordination": 2.367, "mean_bond_length_angstrom": 2.47, "formation_energy_ev_per_atom": -0.062, "static_dielectric_constant": 11.579, "refractive_index": 2.749, "tauc_gap_ev": 1.378, "bulk_modulus_gpa": null, "shear_modulus_gpa": null, "electronic_dielectric_constant": 7.832, "hse06_gap_between_levels_at_gamma_ev": 1.519, "failures": [], "structure_relaxed_by_dft": {"cubic_cell_side_angstrom": 14.361, "positions_angstrom": {"In": [[11.092, 2.708, 13.974], [11.755, 6.643, 13.11], [11.638, 8.742, 10.014], [5.91, 4.082, 5.822], [5.412, 1.607, 8.253], [9.431, 2.198, 7.053], [2.229, 4.019, 6.854], [0.518, 8.553, 12.365], [12.132, 11.391, 12.607], [9.229, 3.72, 3.356]], "Se": [[7.589, 10.633, 13.681], [11.126, 10.993, 8.972], [7.624, 12.198, 5.77], [7.031, 5.032, 3.755], [0.413, 14.045, 0.597], [8.182, 8.613, 7.949], [11.147, 0.329, 10.404], [0.819, 10.813, 7.398], [14.181, 14.359, 2.814], [13.921, 10.296, 1.744], [6.008, 2.896, 11.436], [5.454, 5.183, 11.631], [0.934, 8.552, 6.851], [4.004, 6.048, 6.389], [11.389, 4.819, 5.735], [0.856, 5.198, 13.743], [6.409, 10.239, 6.16], [3.774, 1.31, 14.066], [4.206, 7.131, 13.859], [7.1, 13.922, 14.225], [10.841, 9.156, 12.58], [8.509, 0.64, 1.348], [7.496, 14.324, 10.758], [7.434, 12.577, 3.485], [13.087, 7.782, 7.211], [7.728, 10.467, 11.35], [0.225, 11.724, 5.285], [6.02, 6.568, 9.754], [2.155, 7.361, 2.768], [10.605, 13.056, 13.797], [6.48, 8.909, 3.267], [2.37, 6.501, 12.455], [9.419, 11.578, 2.629], [8.827, 6.907, 11.381], [1.439, 11.936, 11.222], [9.904, 5.941, 0.603], [12.368, 13.854, 6.635], [2.979, 3.753, 2.221], [3.414, 13.166, 4.037], [0.101, 10.805, 13.832], [5.019, 14.132, 0.962], [1.943, 9.769, 10.508], [11.092, 12.626, 3.879], [11.206, 4.227, 11.777], [13.882, 6.931, 0.297], [9.191, 1.603, 10.584], [11.289, 5.011, 2.313], [11.925, 0.401, 12.815], [6.928, 13.843, 8.517], [4.118, 1.921, 10.456], [7.94, 7.008, 6.126], [4.189, 10.43, 1.52], [0.726, 4.664, 4.803], [4.032, 13.101, 6.399], [11.824, 9.102, 1.995], [8.358, 8.528, 0.163], [4.089, 7.084, 8.58], [7.261, 3.512, 7.967], [4.195, 10.924, 6.976], [3.286, 12.456, 12.622], [14.215, 3.15, 9.922], [13.384, 7.017, 10.817], [5.515, 10.363, 10.609], [9.689, 7.083, 9.116], [11.864, 0.319, 2.936], [11.735, 9.065, 5.831], [4.388, 3.469, 0.277], [8.836, 4.617, 11.642], [13.061, 3.491, 4.695], [8.537, 8.359, 4.304], [2.868, 8.792, 0.8], [4.038, 2.181, 6.037], [1.658, 4.531, 9.331], [13.248, 3.114, 0.972], [11.208, 3.913, 7.874], [6.601, 7.504, 1.345], [9.095, 1.527, 4.606], [0.521, 1.91, 14.091], [4.809, 12.608, 10.843], [2.088, 11.262, 3.931], [12.935, 11.95, 10.189], [3.819, 5.772, 3.047], [1.248, 0.166, 8.432], [10.33, 14.166, 7.805], [0.667, 1.085, 10.599], [12.123, 7.736, 3.821], [8.691, 2.909, 0.623], [14.035, 1.115, 7.016]]}}, "notes_on_the_results": {"why_null": "Values of youngs_modulus_gpa, bulk_modulus_gpa and shear_modulus_gpa that aren't known to be sound are left out."}, "run_times": ["melt and quench on a learned NEP in LAMMPS, and an anneal on PET-MAD-S 1.6, of which only 4 hot melts are used here, 6 runs (97 to 104 atoms): 1,015 to 1,123 s each on 4 vCPUs (AMD EPYC).", "r²SCAN+rVV10 dynamics in the DFT code, for one of a quench's four stages, 16 runs (97 to 104 atoms): 1,885 to 5,793 s each on 16 vCPUs (AMD EPYC, Intel Xeon).", "r²SCAN+rVV10 relaxation, 4 runs (97 to 104 atoms): 163 to 659 s each on 8 vCPUs (AMD EPYC, Intel Xeon).", "r²SCAN+rVV10 elastic constants in the DFT code, with the ions' moves proposed by the learned potential PET-MAD-S 1.6, 3 runs (97 to 104 atoms): 253 to 409 s each on 16 vCPUs (AMD EPYC, Intel Xeon).", "r²SCAN optical spectrum and HSE06 levels in the DFT code, 4 runs (97 to 104 atoms): 118 to 320 s each on 16 vCPUs (AMD EPYC, Intel Xeon).", "elastic constants in the DFT code, with no result: 138 s on 16 vCPUs (AMD EPYC).", "r²SCAN response to a field in the DFT code, 4 runs (97 to 104 atoms): 650 to 1,196 s each on 16 vCPUs (Intel Xeon).", "r²SCAN+rVV10 force constants in the DFT code, along moves proposed by the learned potential PET-MAD-S 1.6, 3 runs (97 to 104 atoms): 95 to 265 s each on 16 vCPUs (AMD EPYC, Intel Xeon).", "r²SCAN+rVV10 force constants in the DFT code, with no result: 146 s on 16 vCPUs (AMD EPYC)."]}